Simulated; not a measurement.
{"material": "P4₂/nmc HfO₂(001), distorted by relaxation, on Fm-3m TaN(100)", "what": "A dielectric film's permittivity, and the inverse capacitance of its ideal interface, calculated in r²SCAN+rVV10", "check_against_measurements": "The interface capacitance from this method failed its check against measurements, so it is only an ideal, abrupt interface's and shouldn't be taken for a real device's. On six measured capacitors it did worse than guessing, being about 60 m²/F too low for two of amorphous Al₂O₃, for which sapphire stood in, and from 7 too low to 9 too high for the others. The permittivities were far better than guessing, but also missed the bars that were set beforehand: the static one through a few crystals with soft modes, and the electronic one narrowly.", "cell": {"method": "Both lattices are from r²SCAN+rVV10 in VASP, and the electrode is strained to fit the film. This is the pair's smallest fit, whose faces needn't be those that would grow. The learned potential PET-MAD, with D3's dispersion, relaxed 32 placings and chose the endings and how the two lie. r²SCAN+rVV10 in our DFT code then relaxed the stack to 0.01 eV/Å, within any symmetry that it nearly had, and with the electrode's last 3 Å held where that potential left it. The DFT runs have no spin. It wasn't searched for unstable modes, and nothing tests whether the two would react.", "film": {"bulk_lattice_lengths_A": [3.564, 3.564, 5.152], "atoms": 108, "thickness_between_outer_atoms_A": 22.9, "plane_at_the_interface_before_relaxing": "4 O"}, "electrode": {"bulk_lattice_lengths_A": [4.389, 4.389, 4.389], "atoms": 50, "thickness_between_outer_atoms_A": 9.7, "plane_at_the_interface_before_relaxing": "5 Ta and 5 N", "strain_in_the_plane": "+2.7% and +2.7%"}, "shortest_distance_across": "2.04 Å, from the electrode's Ta to the film's O"}, "warnings": ["Some of these results are doubtful; see the notes after them."], "definitions": "The permittivity is along the film's normal. For a film of thickness t, 1/C per area is t/(ε ε₀) plus this one interface's inverse capacitance, and a capacitor's other interface adds its own. t counts from where the film would begin if all its atoms had the density of its middle, and each Å by which that plane is moved into the film adds 11.29/ε m²/F. A negative value only means that the film acts thinner than t. The added oxide thickness is the same quantity in Å of SiO₂. The electrode's imperfect screening is included. A small part of that, the Fermi level's rise within its bands, was worked out from its levels outside the program. Here t counts from 0.66 Å above the electrode's highest atom. Our DFT code's own output counts t from the input's dielectric_boundary, midway between the two sides, and lacks that small part, so it prints another value.", "with_relaxed_ions": {"method": "r²SCAN+rVV10, on 4×4 k-points with 0.15 eV of Gaussian smearing. A charged sheet over the film draws in 3×10¹² electrons per cm², and the values come from a straight line through the potential's change in the film. The ions relax in its field, at 0 K, with the film free along its normal and in shear but clamped in its plane. Constant forces cancel those that the first relaxation left.", "program": "Our DFT code (PAW, 500 eV)", "known_error": "The permittivity was a median of 4% from measurements at room temperature, on 39 crystals, but four of the five measured above 30 came out 18 to 110% too high. The inverse capacitance failed its check, and in trials on about 40 stacks a thicker film, a tighter relaxation or an electrode's finer k-mesh moved it by up to 0.8 m²/F, but for one that then fell into another structure.", "warnings": ["Some of these results are doubtful; see the notes after them."], "why_null": "The film is too thin or uneven for one permittivity, which varies by 4% in its middle.", "errors_from_the_lines_bend_and_any_leak_alone": {"permittivity": 0.7, "inverse_capacitance_m2_per_F": 0.3}, "static_permittivity": null, "inverse_interface_capacitance_m2_per_F": 0.4, "added_oxide_thickness_A": 0.1, "notes_on_the_results": {"warnings": ["The gate stack's results may be inaccurate because the permittivity varies by 3.6% near the middle of the film. Use a thicker film of one material."]}}, "with_frozen_ions": {"method": "r²SCAN+rVV10, on 4×4 k-points with 0.15 eV of Gaussian smearing. A charged sheet over the film draws in 3×10¹² electrons per cm², and the values come from a straight line through the potential's change in the film. The ions are frozen.", "program": "Our DFT code (PAW, 500 eV)", "known_error": "The permittivity was 5% too high on average, against 36 measured crystals. This inverse capacitance wasn't compared with measurements. A k-mesh twice as fine moved it by up to 0.3 m²/F on ten electrodes. VASP repeated it within 0.5 on five of the six stacks that had a value in both codes.", "warnings": ["Some of these results are doubtful; see the notes after them."], "errors_from_the_lines_bend_and_any_leak_alone": {"permittivity": 0.04, "inverse_capacitance_m2_per_F": 0.3}, "electronic_permittivity": 4.59, "inverse_interface_capacitance_m2_per_F": -0.3, "added_oxide_thickness_A": -0.1, "notes_on_the_results": {"warnings": ["The gate stack's results may be far off because 0.1% of the carriers leaked into the film. Try fewer carriers or a smaller smearing width. If the film atoms closest to the channel are conducting, move dielectric_boundary past them."]}}, "bulk_crystal": {"method": "The dielectric response of the film's bulk crystal in r²SCAN+rVV10, along the film's normal, at 0 K and in a fixed cell", "program": "our DFT code", "known_error": "Against measurements, the electronic value was 5% too high on average (41 crystals). The static one was a median of 5% off (43), but up to 60% too high where a mode is soft, and over three times too high in rutile.", "warnings": ["Some of these results are doubtful; see the notes after them."], "pressure_at_this_lattice_GPa": 1.3, "static_permittivity": 16.9, "electronic_permittivity": 4.48, "notes_on_the_results": {"warnings": ["The static dielectric tensor may be off by 0.2% because a polar mode is soft. Rerun with .accuracy('high') and without any SCF tolerance, then compare the two tensors."]}}, "structure": {"about": "As relaxed above. The first 108 atoms are the film's.", "cell_in_the_plane_A": [[7.128, 0.0], [0.0, 7.128]], "symbols": "O Hf O O Hf O O Hf O O Hf O O Hf O O Hf O O Hf O O Hf O O Hf O O Hf O O Hf O O Hf O O Hf O O Hf O O Hf O O Hf O O Hf O O Hf O O Hf O O Hf O O Hf O O Hf O O Hf O O Hf O O Hf O O Hf O O Hf O O Hf O O Hf O O Hf O O Hf O O Hf O O Hf O O Hf O O Hf O O Hf O Ta N Ta N Ta N Ta N Ta N Ta N Ta N Ta N Ta N Ta N Ta N Ta N Ta N Ta N Ta N Ta N Ta N Ta N Ta N Ta N Ta N Ta N Ta N Ta N Ta N", "positions_A": "1.17 0.00 39.62; 1.38 1.82 38.71; 6.75 1.60 37.68; 1.23 -0.47 37.00; 6.75 0.02 35.87; 7.04 1.83 34.91; 1.52 -0.15 34.50; 1.79 1.66 33.56; 0.18 1.85 32.24; 1.95 0.04 31.94; 0.11 -0.04 30.94; -0.07 1.57 29.60; 1.71 -0.21 29.35; 1.78 1.64 28.32; 0.18 1.84 26.96; 1.97 0.06 26.75; 0.11 -0.02 25.71; -0.08 1.58 24.36; 1.71 -0.22 24.13; 1.78 1.65 23.10; 0.15 1.85 21.80; 1.99 0.12 21.50; 0.17 0.07 20.44; 0.28 1.77 19.22; 1.64 6.86 18.89; 1.08 1.34 17.34; 6.28 1.70 16.78; 1.59 3.57 39.62; 1.33 5.37 38.70; 6.66 4.75 38.02; 1.45 3.24 36.94; 6.64 3.42 36.22; 6.66 5.19 35.28; 1.74 3.62 34.24; 1.90 5.36 33.24; -0.05 5.71 32.62; 1.73 4.04 31.52; 0.01 3.44 30.62; -0.55 5.40 30.05; 1.22 3.62 28.87; 1.89 5.32 28.00; -0.08 5.90 27.45; 1.70 4.12 26.24; -0.01 3.43 25.37; -0.58 5.41 24.84; 1.21 3.64 23.60; 1.90 5.34 22.74; 7.07 5.90 22.22; 1.73 4.07 20.91; 7.07 3.42 20.28; 6.74 5.36 19.68; 1.65 3.31 17.17; 2.26 5.39 17.26; 0.19 6.02 16.92; 4.93 -0.67 39.60; 4.98 1.09 38.69; 3.11 1.20 37.97; 5.01 -0.07 36.86; 3.07 -0.14 36.19; 3.11 1.64 35.26; 5.33 0.03 34.20; 5.46 1.79 33.24; 3.51 2.16 32.61; 5.29 0.49 31.51; 3.57 -0.13 30.62; 3.02 1.83 30.04; 4.79 0.06 28.87; 5.46 1.76 28.00; 3.48 2.33 27.45; 5.26 0.55 26.25; 3.56 -0.15 25.39; 3.00 1.85 24.83; 4.76 0.05 23.64; 5.42 1.74 22.77; 3.46 2.34 22.18; 5.27 0.56 21.01; 3.52 -0.10 20.08; 3.26 1.91 19.37; 5.01 0.08 18.48; 4.49 1.91 17.63; 2.91 0.39 16.88; 4.92 2.84 39.71; 4.84 4.60 38.80; 3.16 5.18 37.70; 4.80 3.28 37.08; 3.16 3.58 35.91; 3.48 5.38 34.93; 5.07 3.38 34.54; 5.36 5.19 33.57; 3.75 5.42 32.25; 5.51 3.61 31.95; 3.68 3.52 30.94; 3.49 5.14 29.59; 5.27 3.35 29.36; 5.35 5.20 28.32; 3.75 5.40 26.96; 5.54 3.63 26.75; 3.69 3.55 25.71; 3.48 5.13 24.34; 5.26 3.36 24.14; 5.35 5.23 23.09; 3.75 5.43 21.72; 5.51 3.63 21.55; 3.71 3.60 20.44; 3.54 5.21 19.13; 5.35 3.42 18.86; 5.66 5.42 17.96; 4.22 4.80 16.79; 0.26 6.00 6.33; 6.68 3.86 6.00; 6.68 3.88 8.24; 0.26 6.02 8.42; 0.05 5.94 10.60; 6.71 3.73 10.52; 6.64 4.11 12.73; 0.48 6.16 12.69; 0.07 5.93 14.76; 6.65 3.91 14.90; 1.69 3.15 6.33; 0.98 1.01 6.00; 0.98 1.03 8.24; 1.69 3.17 8.42; 1.68 2.92 10.56; 0.82 0.85 10.44; 1.18 1.14 12.62; 1.61 3.29 12.68; 1.88 3.20 14.90; 1.02 1.10 14.91; 4.54 4.57 6.33; 3.83 2.44 6.00; 3.83 2.45 8.24; 4.54 4.60 8.42; 4.65 4.72 10.54; 3.91 2.50 10.54; 3.77 2.43 12.75; 4.50 4.56 12.62; 4.40 4.47 14.78; 3.86 2.47 15.71; 5.97 1.72 6.33; 5.25 6.72 6.00; 5.25 6.73 8.24; 5.97 1.75 8.42; 5.97 1.57 10.63; 5.05 6.80 10.42; 5.39 6.70 12.63; 6.04 1.83 12.70; 5.81 1.93 14.76; 5.22 6.77 14.81; 3.12 0.30 6.33; 2.40 5.29 6.00; 2.40 5.30 8.24; 3.11 0.32 8.42; 2.92 0.45 10.59; 2.38 5.30 10.56; 2.44 5.21 12.91; 3.23 0.18 12.68; 3.20 0.59 14.79; 2.26 5.45 15.10"}, "notes_on_the_results": {"warnings": ["In the film's middle, bonds have changed by 0.31 Å rms and the spacing by +1.7%. So it is no longer quite the named crystal.", "At the interface, 1 O of the film's atoms lost at least half of their bonds within it."]}, "run_times": ["structure search with the learned potential PET-MAD and D3 (158 atoms): 362 s on 16 vCPUs (Intel Xeon).", "r²SCAN+rVV10 relaxation of the stack in our DFT code (158 atoms): 1,098 s on 32 vCPUs (AMD EPYC).", "r²SCAN+rVV10 gating of the stack with frozen ions in our DFT code (158 atoms): 979 s on 32 vCPUs (AMD EPYC).", "r²SCAN+rVV10 gating of the stack with relaxed ions in our DFT code (158 atoms): 3,295 s on 60 vCPUs (Intel Xeon).", "r²SCAN+rVV10 dielectric response of the bulk crystal in our DFT code (6 atoms): 34 s on 16 vCPUs (AMD EPYC)."]}